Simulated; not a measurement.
{"formula": "La2Pd3Sn2", "space_group": "C2/m", "property": "plasma frequency and Fermi velocity", "method": {"name": "r²SCAN", "program": "The DFT code and BoltzTraP2 26.3.1", "known_error": "In our tests on 28 metals, its plasma frequencies missed the measured ones by 13% in the median and were mostly too high, most of all in the magnets Fe and FeSn, at 1.7 and 2.6 times the measured."}, "notes": ["BoltzTraP2 interpolated the bands from 1016 irreducible k-points. The sums over the Fermi surface are at 300 K, without spin–orbit coupling. The plasma frequency is Drude's, unscreened. All electrons are taken to have one mean free path λ, which isn't calculated. Correlations that make electrons heavier are left out."], "structure": {"cell": {"a": 11.613, "b": 4.238, "c": 7.234, "beta": 114.24}, "sites": [["La", "4i", 0.3722, 0, 0.2416], ["Pd", "2a", 0, 0, 0], ["Pd", "4i", 0.1023, 0, 0.4318], ["Sn", "4i", 0.3455, 0, 0.7593]], "relaxed_in": "r²SCAN", "starting_structure": "a calculated one from the Alexandria database"}, "values": {"plasma_frequency_eV": 3.57, "rms_fermi_velocity_1e5_m_per_s": 5.38, "resistivity_times_mean_free_path_1e-16_ohm_m2": 21.5, "lowest_plasma_frequency_eV": 2.31, "highest_plasma_frequency_eV": 5.05, "resistivity_times_mean_free_path_along_best_axis_1e-16_ohm_m2": 11.3, "resistivity_times_mean_free_path_along_worst_axis_1e-16_ohm_m2": 48.1}, "ground_state": {"method": "r²SCAN", "program": "dft", "energy_above_hull_meV_per_atom": 83, "magnetic_order": "none"}, "notes_on_the_results": {"notes": ["The plasma frequency is 5.05 eV along b, 2.73 normal to the bc plane and 2.31 along c, with a root mean square of 3.57. On their own k-mesh, these sums have 0.39 states per eV and atom at the Fermi level.", "The resistivity times λ is 11.3 × 10⁻¹⁶ Ω m² along b, 33.0 normal to the bc plane and 48.1 along c, with a harmonic mean of 21.5."]}, "run_times": {"this_property": ["r²SCAN single point with band energies, 5 runs (7 atoms, 288 k-points): from 11 s (bands at 144 k-points) to 21 s (bands at 1,016 k-points) on 16 vCPUs (AMD EPYC), summing to 79 s.", "BoltzTraP2, band interpolation and Boltzmann transport, 3 runs (7 atoms, 5 bands): from 4 s (144 irreducible k-points) to 5 s (1,016 irreducible k-points) on 4 vCPUs (AMD EPYC), summing to 14 s.", "Together these used 22 vCPU-minutes."]}}